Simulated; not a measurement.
{"formula": "MgTiN2", "space_group": "I4_1/amd", "property": "effective masses", "method": {"name": "r²SCAN without spin–orbit coupling or phonons, as the bare bands' conductivity masses, averaged over each edge's carriers at 300 K", "program": "The DFT code and BoltzTraP2 26.3.1"}, "notes": ["A carrier's mass is the harmonic mean over directions.", "The distance to the next band is the least at one k-point, among the states within 0.1 eV of the edge."], "caution": "Some of these results are doubtful; see the notes after them.", "structure": {"origin_choice": 2, "cell": {"a": 4.238, "c": 8.628}, "sites": [["Mg", "4a", 0, 0.75, 0.125], ["Ti", "4b", 0, 0.25, 0.375], ["N", "8e", 0, 0.25, 0.1373]], "relaxed_in": "r²SCAN", "starting_structure": "a calculated one from the Alexandria database"}, "values": {"electron_mass_mₑ": 0.33, "electron_masses_by_direction_mₑ": {"in the ab plane": 0.23, "along c": 2.3}, "electron_density_of_states_mass_mₑ": 0.49, "effective_density_of_conduction_states_at_300_K_per_cm3": 8.6e+18, "conduction_bottom_at": "Γ", "distance_to_the_next_conduction_band_eV": 1.4, "hole_mass_mₑ": 0.54, "hole_masses_by_direction_mₑ": {"in the ab plane": 0.69, "along c": 0.37}, "hole_density_of_states_mass_mₑ": 0.72, "effective_density_of_valence_states_at_300_K_per_cm3": 1.5e+19, "valence_top_at": "Γ", "distance_to_the_next_valence_band_eV": 0.0}, "ground_state": {"method": "r²SCAN", "program": "dft", "energy_above_hull_meV_per_atom": 38, "magnetic_order": "none"}, "notes_on_the_results": {"notes": ["The gap of these bands, 0.12 eV, is well under HSE06's with spin–orbit coupling, 0.74, so a light band's mass is probably too light.", "The remaining notes are on the crystal's structure and ground state.", "The crystal lies 38 meV per atom above another structure of this formula, one from the Materials Project in space group R-3m.", "In r²SCAN, a gap as narrow as this crystal's is often half the real one, or less."], "on_the_method": {"known_error": "These bands' gap is far from HSE06's, which our tests don't cover, and a light band's mass can then be off by a factor of two or more."}}, "run_times": {"this_property": ["r²SCAN single point with band energies, 6 runs (8 atoms, 288 k-points): from 8 s (bands at 84 k-points) to 10 s (bands at 320 k-points) on 4 vCPUs (AMD EPYC), summing to 53 s.", "BoltzTraP2, band interpolation and Boltzmann transport (8 atoms, 4 bands, 429 irreducible k-points): 27 s on 4 vCPUs (Intel Xeon).", "Together these used 5.3 vCPU-minutes."]}}